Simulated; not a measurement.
{"formula": "CrTa2Te2Se4", "space_group": "Pc", "property": "band gap", "method": {"name": "HSE06, without phonons or spin–orbit coupling", "program": "dft", "known_error": "In our tests HSE06 left no gap in two magnets that are measured to have one of about 1 eV or more."}, "notes": ["The calculation keeps the crystal's symmetry, so it could miss a gap that needs orbitals or charges to order, or atoms to pair.", "Spin–orbit coupling, which is left out, can open a gap in a partly filled 4d or 5d shell.", "The remaining notes are on the crystal's structure and ground state.", "Without a U, r²SCAN+rVV10 can turn an insulating sulfide or selenide with moments into a metal, as r²SCAN did GaV₄S₈ in our tests, though most such metals had no gap in HSE06 either.", "r²SCAN+rVV10 can give a metal moments that are too large, or that the real one lacks, and can choose the wrong order."], "structure": {"cell": {"a": 20.341, "b": 3.49, "c": 6.006, "beta": 95.79}, "sites": [["Cr", "2a", 0, 0.2465, 0], ["Ta", "2a", 0.3388, 0.25, 0.4465], ["Ta", "2a", 0.6603, 0.25, 0.2214], ["Te", "2a", 0.0889, 0.2493, 0.3651], ["Te", "2a", 0.9112, 0.249, 0.3042], ["Se", "2a", 0.2569, 0.25, 0.0845], ["Se", "2a", 0.4207, 0.25, 0.1403], ["Se", "2a", 0.5785, 0.25, 0.5274], ["Se", "2a", 0.7423, 0.25, 0.5833]], "relaxed_in": "r²SCAN+rVV10", "starting_structure": "a calculated one from the Alexandria database"}, "values": {"band_gap_eV": 0.0}, "ground_state": {"method": "r²SCAN+rVV10", "program": "dft", "energy_above_hull_meV_per_atom": 62, "band_gap_eV": 0.0, "band_gap_with_spin_orbit_eV": 0.0, "magnetic_order": "ferrimagnetic", "kind_of_order_is_decided_in_this_method": false}, "notes_on_the_results": {"notes": ["Neither spin has a gap at the Fermi level in HSE06.", "The remaining notes are on the crystal's structure and ground state.", "The crystal's structure is within 0.1 Å of space group R3m.", "The crystal's relaxation began in space group P3m1 with 9 atoms in the primitive cell, and didn't keep that symmetry.", "Its opposed Cr and Ta moments are equal, as in an antiferromagnet, and it counts as ferrimagnetic only because no symmetry relates their sites."]}, "run_times": {"this_property": ["HSE06 single point with band energies, 2 runs (36 atoms, 9 k-points, bands at 3 k-points, spin-polarised): 2.9 to 3.2 min each on 32 vCPUs (AMD EPYC).", "PBEsol+U single point, 6 runs (36 atoms, 9 k-points, spin-polarised): 47 to 92 s each on 4 vCPUs (AMD EPYC), summing to 7.3 min.", "PBEsol+U search for the lowest filling of the orbitals (36 atoms, 9 k-points, spin-polarised, light settings): 5.5 min on 4 vCPUs (AMD EPYC).", "Together these used 4.1 vCPU-hours."]}}